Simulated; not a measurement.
{"formula": "CuHg2AlTe4", "space_group": "Pmn2_1", "property": "point defect", "of": {"defect": "Si on Al's site"}, "method": {"name": "HSE06 supercell at one k-point, with the atoms held where r²SCAN+rVV10 left them after a search in PBEsol, and corrected for its size", "program": "VASP 6.6.1, with our DFT code for the band gap and the permittivities, and pydefect 0.10.1 for the correction"}, "notes": ["Only the nearest neighbours are listed, so longer bonds may be left out.", "A shallow level's depth isn't the hybrid's own, since the model takes its mass and permittivity from the study in r²SCAN.", "The remaining notes are on the crystal's structure and ground state.", "The ground state's two gaps alone don't show whether spin–orbit coupling has inverted the bands.", "r²SCAN+rVV10 puts Cu's and Ag's filled d levels too high, so such a compound's gap is typically 0.6 to 1.1 eV too narrow, and can close.", "With spin–orbit coupling a gap in r²SCAN+rVV10 is usually too narrow, unless the bands are inverted, so it needn't be nearer the real one than the gap without."], "caution": "Some of these results are doubtful; see the notes after them.", "structure": {"cell": {"a": 8.758, "b": 7.67, "c": 7.291}, "sites": [["Cu", "2a", 0, 0.1577, 0], ["Hg", "4b", 0.2475, 0.3282, 0.4918], ["Al", "2a", 0, 0.8324, 0.4999], ["Te", "2a", 0, 0.1446, 0.6475], ["Te", "2a", 0, 0.8524, 0.1398], ["Te", "4b", 0.244, 0.3191, 0.1053]], "relaxed_in": "r²SCAN+rVV10", "starting_structure": "a calculated one from the Alexandria database"}, "values": {"host_band_gap_eV": 1.01, "stable_charges": [1, 0], "transition_levels": [{"charges": "+1/0", "above_valence_band_eV": 1.01, "below_conduction_band_eV": 0.0, "kind": "shallow donor"}]}, "ground_state": {"method": "r²SCAN+rVV10", "program": "our DFT code", "energy_above_hull_meV_per_atom": 7, "magnetic_order": "none"}, "notes_on_the_results": {"notes": ["Charges from +1 to −3 were calculated, in a supercell of 48 atoms whose images lie 10.6 Å apart. There, at one mean-value k-point, away from Γ, VASP relaxed 22 defect structures with PBEsol, and then, with r²SCAN+rVV10, the best at each charge that the defect held. A relaxation stops, often at its first step in the second functional, once it is predicted to gain under 4 meV more in the first or 8 meV in the second, and that gain is counted. One that runs out of steps may have up to 50 meV left. The size correction (after Kumagai and Oba) uses a static permittivity of 13.6 to 15.5 by axis, from our DFT code's perturbation theory with r²SCAN. That functional gives this crystal a direct gap of only 0.54 eV, so the permittivity is a rough one, from a coarse k-mesh that avoids the points of high symmetry.", "VASP then ran HSE06 on three of the defect's structures and on the perfect cell, with the atoms held. Those are the states that were stable in r²SCAN or might become so, and the hybrid hasn't tested any other charge. The valence-band top is the perfect cell's highest level, moved by r²SCAN's step from its k-point to the true top, and the gap of 1.0 eV is HSE06's by our DFT code. These values leave out spin–orbit coupling, which narrows the ground state's gap by 0.19 eV.", "As the Fermi level rises through the gap, the defect's charge goes from +1 to 0. (+1/0) is shallow: no deeper state of its electron was found, and a hydrogen-like model with a calculated band mass of 0.086 free-electron masses binds it by under 0.01 eV. No negative state was found to be stable in the gap (though the crossing (+1/−1) lies only 0.06 eV inside the conduction band).", "Counting from the valence-band top, the study from r²SCAN+rVV10's energies, in the same gap, has (+1/−1) at 0.89 eV.", "At a charge of +1, it has 4 Te at 2.55 to 2.57 Å, where Al had 4 Te at 2.63 Å."], "on_the_method": {"known_error": "Twenty donors' levels were 0.13 eV from measured ones on average, but the eight deeper than 0.1 eV were 0.3 off and the worst 1.2."}}, "run_times": {"this_property": ["Our DFT code, r²SCAN single point, 2 runs (16 atoms): 10 s (24 k-points) and 51 s (96 k-points) on 4 vCPUs.", "Our DFT code, r²SCAN single point with band energies, 2 runs (16 atoms): 12 s (54 k-points, bands at 4 k-points) and 19 s (48 k-points, bands at 74 k-points) on 16 vCPUs (Intel Xeon).", "Our DFT code, r²SCAN single point with band energies (16 atoms, 48 k-points, bands at 4 k-points): 52 s on 4 vCPUs (Intel Xeon Platinum 8488C).", "Our DFT code, HSE06 single point with band energies (16 atoms, 36 k-points, bands at 1 k-point): 3.7 min on 32 vCPUs (Intel Xeon).", "Our DFT code, HSE06 single point (16 atoms, 36 k-points): 1.9 min on 32 vCPUs (Intel Xeon).", "Our DFT code, r²SCAN DFPT permittivity and Born charges with their ground state (16 atoms, 3×3×3 k-mesh): 8.8 min on 16 vCPUs (AMD EPYC).", "Our DFT code, r²SCAN DFPT Γ-point phonons with their ground state (16 atoms, 3×3×3 k-mesh): 1.7 h on 16 vCPUs (AMD EPYC).", "pydefect, finite-size charge corrections, 25 runs: 2 to 4 s each on 4 vCPUs, summing to 64 s.", "Its runs, timed or not, include those on the perfect crystal, and the semilocal search for the defect's structures."]}}